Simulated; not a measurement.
{"formula": "V12IrGa3", "space_group": "Pmmm", "property": "magnetic ground state among collinear orders", "method": {"name": "r²SCAN", "program": "dft", "known_error": "On metals of V to Ni other than oxides and halides in our tests, it told rightly whether a magnet has a net moment or is an antiferromagnet in 82 of 96, made strong magnets' net moments 14% too large on average, and gave moments to 13 of 22 that have no magnetic order. Its competing phases and elements may have used any of our builds. Put on one zero, their energies agreed within 0.13 meV per atom in nine of ten, but about one magnetic run in fifty ended in another state."}, "notes": ["The moments are spins alone, and a site's is that within a sphere whose radius is about 0.4 of its atom's shortest bond.", "A label such as V1 counts that element's sites, in the structure's order.", "The values with spin–orbit coupling rest on a further run, with no atom moved and the spins started along c. All the others leave it out.", "Plain r²SCAN's moments in the antiferromagnetic metals that we tested were about right where the measured ones are large, but 1 to 2 μB too high where those are about 2 μB or less. Plain r²SCAN also gives moments, small or large, to many metals that have no magnetic order."], "caution": "Some of these results are doubtful; see the notes after them.", "values": {"magnetic_order": "antiferromagnetic", "kind_of_order_is_decided_in_this_method": false, "net_moment_μB_per_formula_unit": 0.0, "site_moments_μB": {"V1": [0.39, -0.39], "V2": [0.66, -0.66], "V3": [0.3, -0.3], "V4": [0.5, -0.5], "V5": [0.12, -0.12]}, "with_spin_orbit": {"sizes_of_spin_moments_μB": {"V": {"from": 0.1, "to": 0.67}}}, "without_it_on_the_same_k_points": {"sizes_of_spin_moments_μB": {"V": {"from": 0.11, "to": 0.67}}}, "list_of_orders": [{"order": "spins opposed in all of the V1–V1 pairs at 2.34 Å (0.2 to 0.6 μB on only 3/4 of the V)", "energy_meV_per_magnetic_atom": -2.2}, {"order": "no moments", "energy_meV_per_magnetic_atom": 0}]}, "structure": {"cell": {"a": 4.745, "b": 4.768, "c": 9.531}, "sites": [["V", "2i", 0.2526, 0, 0], ["V", "2j", 0.251, 0, 0.5], ["V", "2r", 0, 0.5, 0.1196], ["V", "2r", 0, 0.5, 0.3696], ["V", "4v", 0.5, 0.2548, 0.2483], ["Ir", "1f", 0.5, 0.5, 0], ["Ga", "1h", 0.5, 0.5, 0.5], ["Ga", "2q", 0, 0, 0.2502]], "relaxed_in": "r²SCAN", "starting_structure": "a calculated one from the Alexandria database"}, "ground_state": {"method": "r²SCAN", "program": "dft", "energy_above_hull_meV_per_atom": 25}, "notes_on_the_results": {"notes": ["By their coarse meshes of k-points, the list's energies can be several meV off.", "The magnetic order is undecided, since the lowest states are too close to rank with confidence. The values are for one of them. Spins are opposed in all of the V1–V1 pairs at 2.35 Å and in all of the V2–V2 pairs at 2.36 Å. The spins form alternating (101) layers, 1.6 to 2.6 Å apart. DFT often gives a metal weak moments that the real one lacks, so this one's may not be real.", "This is the lowest state found from 12 collinear starts. The list's distances and energies, per magnetic atom, are from rougher runs with fewer k-points, on the structure relaxed from parallel spins. The order that ends lowest has all of V3–V3 at 2.26 Å and all of V1–V1 at 2.34 Å opposed. With the two compared states relaxed and with the full k-points, this state lies 3.6 meV per magnetic atom below the state without moments. The atoms that count as magnetic here are half of the V.", "In its magnetic order, a distortion strains the crystal by up to 0.5% and shifts atoms by up to 0.05 Å, which is averaged out in the structure that is given."]}}